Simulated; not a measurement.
{"formula": "ScPdGe", "space_group": "Pnma", "property": "relaxed structure and formation energy", "method": {"name": "r²SCAN", "program": "dft", "known_error": "On alloys and other crystals with few anions or none in our tests, it missed measured formation enthalpies by 0.05 eV per atom and volumes by 1.5% on average. Its competing phases and elements may have used any of our builds. Put on one zero, their energies agreed within 0.13 meV per atom in nine of ten, but about one magnetic run in fifty ended in another state."}, "notes": ["A learned potential took the relaxation's first steps, and DFT finished it. No distortion of lower symmetry was looked for, except any that an order of spins or orbitals brings, so the crystal may be unstable against one.", "The hull is built from a list of measured and predicted phases of these elements, in the same method. Most of those were relaxed by a learned potential and then loosely by DFT, which in a few left the potential's cell as it was.", "In our tests the cohesive energies of 22 transition metals missed by 0.4 eV per atom on average, and a compound carries its elements' errors in proportion.", "The states at the Fermi level are averaged over about 0.1 eV.", "The formation energy is relative to hcp Sc (ferromagnetic in r²SCAN, unlike the real metal; the moments lower that metal by about 40 meV per Sc atom), fcc Pd (ferromagnetic in r²SCAN, unlike the real metal; the moments lower that metal by about 10 meV per Pd atom) and diamond Ge."], "values": {"formation_energy_eV_per_atom": -0.958, "energy_above_hull_meV_per_atom": 15, "cohesive_energy_eV_per_atom": 4.96, "band_gap_eV": 0.0, "states_at_fermi_level_per_eV_per_atom": 0.55, "unenhanced_sommerfeld_coefficient_mJ_per_K2_per_mol_of_atoms": 1.29, "density_g_per_cm3": 7.2, "volume_Å3_per_atom": 17.23, "magnetic_order": "none", "dimensions_of_bonding": 3, "is_polar": false, "nearest_neighbours_Å": {"Pd–Ge": 2.51, "Sc–Ge": 2.87}, "neighbours": {"Sc": "5 Ge (2 at 2.87, 1 at 2.88 and 2 at 2.90 Å), 6 Pd at 2.97 to 3.08 Å and 4 Sc (2 at 3.41 and 2 at 3.62 Å) [1 more Ge at 3.54 Å]", "Pd": "4 Ge (2 at 2.51, 1 at 2.53 and 1 at 2.63 Å) and 6 Sc at 2.97 to 3.08 Å", "Ge": "4 Pd (2 at 2.51, 1 at 2.53 and 1 at 2.63 Å) and 5 Sc (2 at 2.87, 1 at 2.88 and 2 at 2.90 Å)"}, "shortest_distances_of_other_pairs_Å": {"Pd–Pd": 3.22, "Ge–Ge": 3.94}, "lowest_mixture_of_other_formulas": [{"formula": "Sc5Pd4Ge6", "space_group": "Immm", "share_of_atoms": 0.833, "formation_energy_eV_per_atom": -0.916, "structure_is_by_analogy": true}, {"formula": "Sc3Pd5", "space_group": "Cmcm", "share_of_atoms": 0.089, "formation_energy_eV_per_atom": -0.917, "structure_is_from": "OQMD"}, {"formula": "Sc2Pd5", "space_group": "Pnma", "share_of_atoms": 0.078, "formation_energy_eV_per_atom": -0.899, "structure_is_by_analogy": true}], "energy_above_that_mixture_meV_per_atom": -43}, "measured": ["Measured on ScPdGe (P-62m): Sommerfeld coefficient 2.13 mJ/(K² mol of atoms) (from 1 to 5 K, from the heat capacity, on a polycrystal).", "Measured on ScPdGe (P-62m): band gap 0 eV (a metal, no gap)."], "structure": {"cell": {"a": 6.61, "b": 4.102, "c": 7.626}, "sites": [["Sc", "4c", 0.015, 0.25, 0.1948], ["Pd", "4c", 0.168, 0.25, 0.5721], ["Ge", "4c", 0.2732, 0.25, 0.8905]], "relaxed_in": "r²SCAN", "before_relaxation": {"source": "a calculated one from the Alexandria database", "space_group": "Pnma", "cell": {"a": 6.624, "b": 4.123, "c": 7.694}, "sites": [["Sc", "4c", 0.0174, 0.25, 0.1935], ["Pd", "4c", 0.1673, 0.25, 0.5706], ["Ge", "4c", 0.2711, 0.25, 0.8887]]}}, "notes_on_the_results": {"notes": ["The crystal lies 15 meV per atom above another structure of this formula, one from the Materials Project in space group P-62m. That structure has a formation energy of −0.973 eV per atom and 17.1 Å³ per atom, and is listed with 9 atoms in its primitive cell. On its own mesh of k-points, that structure's gap is zero in r²SCAN. The Materials Project or the COD lists a sample in that space group.", "The relaxed crystal is itself among the listed phases, one built by analogy with a form of ScPtGe.", "No lower state came from starting with parallel or opposed spins."]}, "run_times": {"relaxation_and_ground_state": ["The learned potential PET-MAD, first guess at the structure, which DFT may not use (12 atoms): 11 s on 4 vCPUs (AMD EPYC).", "r²SCAN single point, 8 runs (12 atoms): from 9 s (168 k-points, light settings) to 38 s (168 k-points, spin-polarised, light settings) on 4 vCPUs (AMD EPYC), summing to 2.8 min.", "r²SCAN single point, 4 runs: from 9 s (12 atoms, 168 k-points, spin-polarised, light settings) to 30 s (24 atoms, 96 k-points, spin-polarised, light settings) on 16 vCPUs (AMD EPYC), summing to 80 s.", "r²SCAN relaxation (12 atoms, 200 k-points, 8 steps): 16 s on 16 vCPUs (AMD EPYC).", "r²SCAN single point with band energies (12 atoms, 224 k-points, bands at 198 k-points): 12 s on 16 vCPUs (AMD EPYC).", "Together these used 41 vCPU-minutes."]}}